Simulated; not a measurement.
{"material": "amorphous TiO₂ on monolayer MoTe₂", "family": "amorphous insulators on monolayer channels", "design": {"channel": "MoTe2", "host": "Ti", "guest": null, "share": 0.4, "nitrogen": 0}, "what": "one periodic stack of amorphous TiO₂ and monolayer MoTe₂, with two interfaces", "formula": "Mo12Ti47H8O98Te24", "method": "A stack is periodic, with one perfect trigonal prismatic sheet of 12 formula units between the two faces of a film of the insulator. The film was melted and quenched alone by the learned potential PET-MAD, with every mass set to 25 u, and four hydrogens on each face, which extra anions balance (two H₂O in an oxide). Restraints kept it within 21 Å, the anions apart, and each hydrogen on an anion near its face. That potential, with D3's dispersion, laid the sheet on the film and set the stack's height. Then r²SCAN+rVV10 relaxed its atoms for up to about eight steps at Γ, and r²SCAN at one other k-point lined up the sheet and the film's middle by the potentials at their atoms. The insulator's edges are medians over 6 cells of the glass alone, which PET-MAD quenched and r²SCAN relaxed. They are from PBE0 with 1/ε∞ of exact exchange, in one snapshot of PET-MAD's zero-point and 300 K vibrations. The sheet is cut from the 2H crystal, as r²SCAN+rVV10 relaxes that. Its edges are the free sheet's in HSE06, each moved as spin–orbit coupling moves r²SCAN's. The code is our DFT code, but for the crystal, the spin–orbit shifts and the glass's ε∞, which are VASP's.", "check_against_measurements": {"summary": "This method failed its check, against 20 barriers for holes by photoemission on MoS₂ and WS₂ of one or more layers. A change of insulator was 1.31 eV off (root mean square), where 0.5 was allowed and predicting no change gives 1.28. The values were 1.0 eV off, and the worst, one each of TiO₂ and ZnO, 2.5 eV. Three changes of channel on silica were 0.95 eV off, against 0.57. Six conduction edges by internal photoemission were from 0.4 eV too low to 1.4 eV too high. These figures are from before hydrogen was tethered to the anions in the melt. The channel's gap, which the barrier for electrons subtracts, is unchecked, as are the density, the permittivity and the bonds.", "properties": {}}, "caveats": ["The barriers rest on the dipoles of the film's faces, which the potential and the assumed amount of hydrogen set, and the standard errors leave that out. The potential feels no long-range field, and nothing keeps a film unpolarised. So a stack's barriers are for the film's middle, between faces whose own can differ by 2 eV. An insulator that is grown on a sheet may meet it quite differently, and its screening of the sheet's gap isn't included.", "A stack has a gap if r²SCAN gives it over 0.3 eV at its one k-point. The others are averaged in, and the mean is unsound if they are the majority.", "By our own rule, a cell is partly crystallised if its cations' strongest Bragg peak is over half a perfect crystal's. Glassy ones have 0.15 to 0.4 of it, and some lie between.", "The hybrid's gaps of these glasses can miss those of real films by about 2 eV either way. Silica's is 9.9 eV against a measured 8.9 (Afanas'ev and Stesmans, 2000).", "The quick quench leaves defects in some films, such as molecules of water, or silicon with under four anions."], "this_stack": {"electron_barrier_ev": 0.15, "hole_barrier_ev": 3.138, "r2scan_gap_at_one_k_point_ev": 0.921}, "mean_of_all_stacks": {"electron_barrier_ev": -0.216, "hole_barrier_ev": 3.503, "percent_with_a_gap": 81.25}, "partly_crystallised": false, "strongest_bragg_peak_of_the_cations": 0.228, "closest_pair_across_without_hydrogen": {"atoms": "Te–O", "angstrom": 3.06}, "hydrogens_on_no_anion": 0, "quench_ps": 14.7, "structure_from_learned_potential": {"lattice_angstrom": [[12.271, 0.0, 0.0], [-6.135, 10.627, 0.0], [0.0, 0.0, 22.551]], "sites_fractional": [["Mo", 0.1595, 0.6455, 0.0831], ["Te", 0.8265, 0.3131, 0.002], ["Te", 0.8277, 0.3131, 0.1609], ["Mo", 0.3275, 0.9813, 0.0815], ["Te", 0.9932, 0.6446, 0.0036], ["Te", 0.9925, 0.6476, 0.1616], ["Mo", 0.1607, 0.1477, 0.0805], ["Te", 0.8276, 0.8134, 0.0011], ["Te", 0.8234, 0.8129, 0.1588], ["Mo", 0.3266, 0.4805, 0.081], ["Te", 0.9936, 0.1475, 0.001], ["Te", 0.9936, 0.1464, 0.1607], ["Mo", 0.4925, 0.8128, 0.0813], ["Te", 0.1601, 0.4811, 0.0014], ["Te", 0.1602, 0.4789, 0.1618], ["Mo", 0.4936, 0.3138, 0.0808], ["Te", 0.1604, 0.9798, 0.0011], ["Te", 0.1617, 0.9825, 0.16], ["Mo", 0.6586, 0.6458, 0.08], ["Te", 0.3273, 0.3143, 0.0009], ["Te", 0.3268, 0.3136, 0.1605], ["Mo", 0.8269, 0.981, 0.0806], ["Te", 0.4928, 0.6471, 0.0005], ["Te", 0.4933, 0.6465, 0.1605], ["Mo", 0.6595, 0.1475, 0.0816], ["Te", 0.3233, 0.8108, 0.0035], ["Te", 0.3275, 0.8147, 0.1621], ["Mo", 0.8258, 0.4794, 0.0821], ["Te", 0.4933, 0.1462, 0.001], ["Te", 0.4937, 0.1485, 0.1612], ["Mo", 0.9938, 0.8141, 0.0814], ["Te", 0.6605, 0.4794, 0.0008], ["Te", 0.6589, 0.4804, 0.1609], ["Mo", 0.9942, 0.314, 0.0812], ["Te", 0.66, 0.9811, 0.0025], ["Te", 0.659, 0.9793, 0.1601], ["Ti", 0.1844, 0.4448, 0.5303], ["O", 0.3223, 0.8926, 0.5526], ["Ti", 0.7793, 0.7716, 0.4058], ["O", 0.626, 0.6636, 0.5622], ["O", 0.7911, 0.6119, 0.5485], ["Ti", 0.1114, 0.5929, 0.7387], ["O", 0.4354, 0.0375, 0.642], ["O", 0.237, 0.6141, 0.5162], ["O", 0.3076, 0.5429, 0.3834], ["O", 0.927, 0.7338, 0.6304], ["O", 0.4605, 0.9036, 0.7732], ["Ti", 0.9091, 0.5759, 0.5876], ["O", 0.3576, 0.0381, 0.4111], ["Ti", 0.7334, 0.7683, 0.737], ["O", 0.2091, 0.8501, 0.3181], ["O", 0.0927, 0.5631, 0.8392], ["O", 0.7447, 0.2227, 0.4933], ["Ti", 0.6904, 0.0474, 0.487], ["O", 0.4948, 0.1441, 0.5198], ["O", 0.5195, 0.9608, 0.4691], ["Ti", 0.305, 0.1665, 0.7312], ["O", 0.1664, 0.8876, 0.6399], ["O", 0.5802, 0.8961, 0.6577], ["O", 0.326, 0.0476, 0.7675], ["Ti", 0.6629, 0.4358, 0.392], ["Ti", 0.4766, 0.4708, 0.7229], ["O", 0.7531, 0.1838, 0.7293], ["Ti", 0.5327, 0.7274, 0.5203], ["O", 0.4987, 0.9459, 0.8857], ["O", 0.6099, 0.3888, 0.4992], ["Ti", 0.3847, 0.7137, 0.3997], ["O", 0.7403, 0.4958, 0.3277], ["Ti", 0.7988, 0.7502, 0.596], ["O", 0.7451, 0.0866, 0.2913], ["O", 0.7714, 0.3078, 0.301], ["O", 0.8446, 0.436, 0.5406], ["O", 0.3451, 0.7853, 0.657], ["O", 0.0721, 0.1089, 0.4545], ["O", 0.4568, 0.4947, 0.8135], ["Ti", 0.5765, 0.8708, 0.8383], ["O", 0.2438, 0.5265, 0.6131], ["O", 0.6713, 0.8842, 0.5237], ["Ti", 0.1108, 0.3999, 0.3825], ["O", 0.5215, 0.7374, 0.4385], ["O", 0.8417, 0.0985, 0.5512], ["O", 0.6467, 0.2711, 0.617], ["O", 0.2003, 0.3858, 0.4595], ["O", 0.0618, 0.4271, 0.7364], ["Ti", 0.1237, 0.3255, 0.7589], ["O", 0.2019, 0.4291, 0.825], ["O", 0.4817, 0.6535, 0.7285], ["O", 0.4833, 0.4053, 0.3829], ["O", 0.8169, 0.4226, 0.414], ["O", 0.8311, 0.3586, 0.8515], ["Ti", 0.3976, 0.994, 0.4849], ["O", 0.283, 0.6563, 0.7543], ["O", 0.0024, 0.7074, 0.8713], ["O", 0.65, 0.5801, 0.7311], ["Ti", 0.9112, 0.3692, 0.4735], ["Ti", 0.3508, 0.569, 0.7978], ["O", 0.443, 0.4565, 0.6439], ["O", 0.825, 0.0438, 0.4459], ["Ti", 0.2743, 0.404, 0.6403], ["O", 0.056, 0.521, 0.4428], ["Ti", 0.3665, 0.4341, 0.425], ["O", 0.8455, 0.069, 0.6625], ["O", 0.436, 0.7588, 0.5651], ["O", 0.2724, 0.9076, 0.8649], ["O", 0.5522, 0.1601, 0.8291], ["O", 0.9905, 0.8485, 0.2669], ["Ti", 0.9217, 0.0171, 0.5043], ["O", 0.0731, 0.9788, 0.7158], ["Ti", 0.1165, 0.8439, 0.8333], ["Ti", 0.1112, 0.1248, 0.3722], ["Ti", 0.7125, 0.2352, 0.8043], ["O", 0.0515, 0.1279, 0.5611], ["Ti", 0.1968, 0.183, 0.5179], ["O", 0.9912, 0.632, 0.3131], ["O", 0.4855, 0.0492, 0.3075], ["O", 0.2472, 0.0726, 0.5349], ["Ti", 0.7953, 0.0602, 0.7572], ["Ti", 0.9254, 0.5362, 0.8439], ["O", 0.6872, 0.5981, 0.4342], ["O", 0.1054, 0.6209, 0.6584], ["Ti", 0.6522, 0.2787, 0.5375], ["O", 0.7091, 0.356, 0.7463], ["Ti", 0.2912, 0.0254, 0.6083], ["O", 0.2956, 0.4314, 0.727], ["O", 0.1869, 0.1971, 0.7702], ["O", 0.4481, 0.7081, 0.8456], ["Ti", 0.7979, 0.0294, 0.361], ["O", 0.5724, 0.2564, 0.3769], ["O", 0.8637, 0.9092, 0.5755], ["O", 0.8565, 0.9361, 0.7678], ["O", 0.0633, 0.754, 0.4321], ["Ti", 0.7806, 0.5409, 0.7495], ["O", 0.4598, 0.5226, 0.4881], ["Ti", 0.3956, 0.2128, 0.3898], ["Ti", 0.0309, 0.0396, 0.7798], ["O", 0.7236, 0.0731, 0.8249], ["O", 0.3154, 0.2587, 0.4493], ["Ti", 0.961, 0.2111, 0.6141], ["Ti", 0.042, 0.8234, 0.696], ["O", 0.2817, 0.1727, 0.3367], ["Ti", 0.4593, 0.7888, 0.7165], ["O", 0.9584, 0.0775, 0.3377], ["Ti", 0.4149, 0.0015, 0.817], ["O", 0.97, 0.1684, 0.7783], ["O", 0.2878, 0.1513, 0.6514], ["O", 0.6287, 0.035, 0.5737], ["O", 0.6918, 0.8487, 0.8814], ["O", 0.7722, 0.5402, 0.8269], ["O", 0.0916, 0.9667, 0.3694], ["Ti", 0.7292, 0.9617, 0.6072], ["O", 0.1051, 0.2761, 0.6637], ["Ti", 0.3575, 0.9177, 0.3502], ["O", 0.8932, 0.3022, 0.6378], ["O", 0.8332, 0.495, 0.6586], ["Ti", 0.6416, 0.1612, 0.3356], ["O", 0.0628, 0.9614, 0.8391], ["O", 0.6823, 0.0888, 0.3948], ["O", 0.0178, 0.3525, 0.5393], ["Ti", 0.8837, 0.4536, 0.337], ["O", 0.2542, 0.3408, 0.5625], ["Ti", 0.1351, 0.679, 0.4725], ["Ti", 0.4695, 0.9283, 0.6066], ["O", 0.4493, 0.315, 0.7383], ["O", 0.7271, 0.8628, 0.3587], ["O", 0.2932, 0.79, 0.43], ["O", 0.0779, 0.667, 0.5525], ["Ti", 0.7671, 0.3191, 0.6729], ["O", 0.6428, 0.8679, 0.7613], ["Ti", 0.6291, 0.5431, 0.5085], ["O", 0.0305, 0.4425, 0.3265], ["O", 0.1204, 0.7826, 0.7564], ["O", 0.7293, 0.7962, 0.6608], ["O", 0.1621, 0.2993, 0.3531], ["O", 0.9428, 0.5569, 0.7624], ["Ti", 0.0508, 0.8069, 0.3578], ["O", 0.8747, 0.8618, 0.4659], ["O", 0.8743, 0.7445, 0.3591], ["O", 0.9543, 0.2896, 0.4205], ["Ti", 0.2306, 0.6769, 0.5991], ["O", 0.8711, 0.7374, 0.7401], ["O", 0.4209, 0.8086, 0.3358], ["H", 0.0693, 0.6402, 0.2989], ["H", 0.8124, 0.1553, 0.2697], ["H", 0.9075, 0.7765, 0.2739], ["H", 0.9825, 0.9186, 0.2813], ["H", 0.1167, 0.4979, 0.8427], ["H", 0.7788, 0.9133, 0.8782], ["H", 0.5341, 0.5416, 0.8354], ["H", 0.4233, 0.8799, 0.9044]]}, "structure_after_r2scan": {"lattice_angstrom": [[12.271, 0.0, 0.0], [-6.135, 10.627, 0.0], [0.0, 0.0, 22.551]], "sites_fractional": [["Mo", 0.1325, 0.5621, 0.0726], ["Te", 0.7977, 0.2282, 0.9941], ["Te", 0.7999, 0.2305, 0.1521], ["Mo", 0.3006, 0.8978, 0.0731], ["Te", 0.9624, 0.5595, 0.9945], ["Te", 0.9662, 0.5627, 0.1526], ["Mo", 0.1331, 0.0645, 0.0743], ["Te", 0.7999, 0.7308, 0.9938], ["Te", 0.8004, 0.7298, 0.1531], ["Mo", 0.2991, 0.3978, 0.0738], ["Te", 0.9666, 0.0638, 0.9938], ["Te", 0.9669, 0.0656, 0.1537], ["Mo", 0.467, 0.7298, 0.0737], ["Te", 0.1332, 0.3963, 0.9928], ["Te", 0.133, 0.3981, 0.1536], ["Mo", 0.4661, 0.2328, 0.0751], ["Te", 0.1335, 0.8991, 0.9946], ["Te", 0.1356, 0.8969, 0.1528], ["Mo", 0.633, 0.5633, 0.0739], ["Te", 0.2996, 0.231, 0.9943], ["Te", 0.2985, 0.2315, 0.1546], ["Mo", 0.8009, 0.8976, 0.0745], ["Te", 0.4667, 0.5635, 0.9937], ["Te", 0.4664, 0.5637, 0.1538], ["Mo", 0.6317, 0.0626, 0.0742], ["Te", 0.3005, 0.7307, 0.9938], ["Te", 0.2991, 0.7297, 0.1529], ["Mo", 0.7963, 0.3953, 0.0737], ["Te", 0.4668, 0.0685, 0.9954], ["Te", 0.4652, 0.0636, 0.1539], ["Mo", 0.9669, 0.7304, 0.0731], ["Te", 0.6308, 0.3964, 0.9937], ["Te", 0.6329, 0.398, 0.155], ["Mo", 0.9676, 0.2314, 0.0733], ["Te", 0.6352, 0.8975, 0.9955], ["Te", 0.6325, 0.8961, 0.1543], ["Ti", 0.1884, 0.4697, 0.5369], ["O", 0.3269, 0.9167, 0.5484], ["Ti", 0.79, 0.7981, 0.4078], ["O", 0.6352, 0.6944, 0.5601], ["O", 0.7869, 0.6266, 0.5565], ["Ti", 0.1092, 0.5998, 0.7499], ["O", 0.438, 0.0471, 0.6389], ["O", 0.2298, 0.6367, 0.5311], ["O", 0.3212, 0.5786, 0.3848], ["O", 0.9304, 0.7524, 0.6356], ["O", 0.4649, 0.914, 0.7722], ["Ti", 0.9053, 0.5954, 0.5935], ["O", 0.3681, 0.0611, 0.4093], ["Ti", 0.7397, 0.7799, 0.7487], ["O", 0.219, 0.8854, 0.3163], ["O", 0.0991, 0.578, 0.8419], ["O", 0.755, 0.2499, 0.4938], ["Ti", 0.7025, 0.0759, 0.4833], ["O", 0.5067, 0.1662, 0.5159], ["O", 0.5322, 0.9834, 0.4624], ["Ti", 0.3127, 0.1806, 0.7334], ["O", 0.174, 0.8931, 0.6437], ["O", 0.5797, 0.9009, 0.6513], ["O", 0.3367, 0.062, 0.7676], ["Ti", 0.6759, 0.4649, 0.3925], ["Ti", 0.4805, 0.4862, 0.7275], ["O", 0.7574, 0.1988, 0.7334], ["Ti", 0.5512, 0.7565, 0.5111], ["O", 0.5048, 0.9492, 0.8837], ["O", 0.6104, 0.409, 0.5044], ["Ti", 0.4038, 0.75, 0.3975], ["O", 0.751, 0.5237, 0.3271], ["Ti", 0.7971, 0.7672, 0.6029], ["O", 0.7486, 0.1059, 0.2916], ["O", 0.7895, 0.3388, 0.3003], ["O", 0.8455, 0.4557, 0.543], ["O", 0.3473, 0.7939, 0.6526], ["O", 0.0763, 0.1341, 0.4594], ["O", 0.4552, 0.5077, 0.8172], ["Ti", 0.5881, 0.8833, 0.8344], ["O", 0.2369, 0.5395, 0.6228], ["O", 0.6925, 0.9173, 0.5172], ["Ti", 0.1202, 0.4348, 0.3876], ["O", 0.5479, 0.7686, 0.4288], ["O", 0.8491, 0.1254, 0.553], ["O", 0.65, 0.2846, 0.6197], ["O", 0.214, 0.4268, 0.4652], ["O", 0.0613, 0.4373, 0.7406], ["Ti", 0.1281, 0.3377, 0.7634], ["O", 0.2044, 0.4414, 0.828], ["O", 0.4834, 0.6678, 0.7319], ["O", 0.4909, 0.4296, 0.3857], ["O", 0.8301, 0.4548, 0.4138], ["O", 0.8372, 0.3666, 0.8557], ["Ti", 0.4112, 0.0165, 0.4816], ["O", 0.2848, 0.6689, 0.7535], ["O", 0.0056, 0.7193, 0.8764], ["O", 0.6516, 0.5913, 0.7434], ["Ti", 0.9207, 0.3985, 0.4777], ["Ti", 0.3535, 0.5857, 0.8007], ["O", 0.4467, 0.4762, 0.6481], ["O", 0.8416, 0.0771, 0.4459], ["Ti", 0.2759, 0.4206, 0.6449], ["O", 0.0686, 0.5498, 0.4481], ["Ti", 0.363, 0.454, 0.4198], ["O", 0.8426, 0.0847, 0.6636], ["O", 0.4549, 0.7925, 0.5505], ["O", 0.279, 0.92, 0.8657], ["O", 0.557, 0.1685, 0.8334], ["O", 0.9981, 0.888, 0.2719], ["Ti", 0.923, 0.0356, 0.5079], ["O", 0.0791, 0.988, 0.719], ["Ti", 0.1182, 0.8567, 0.8394], ["Ti", 0.1332, 0.1606, 0.3786], ["Ti", 0.7168, 0.2466, 0.8084], ["O", 0.0533, 0.1413, 0.5657], ["Ti", 0.1996, 0.2026, 0.5218], ["O", 0.0054, 0.6654, 0.3127], ["O", 0.501, 0.0902, 0.3042], ["O", 0.2509, 0.0935, 0.538], ["Ti", 0.8005, 0.0733, 0.7567], ["Ti", 0.9249, 0.5451, 0.8545], ["O", 0.6984, 0.6209, 0.4369], ["O", 0.0877, 0.6334, 0.6678], ["Ti", 0.6608, 0.3029, 0.5402], ["O", 0.7115, 0.3679, 0.7522], ["Ti", 0.292, 0.0345, 0.6095], ["O", 0.2982, 0.4435, 0.7307], ["O", 0.1929, 0.2097, 0.772], ["O", 0.4504, 0.724, 0.8459], ["Ti", 0.8214, 0.067, 0.3603], ["O", 0.587, 0.286, 0.3784], ["O", 0.8565, 0.9269, 0.5815], ["O", 0.8653, 0.9531, 0.7657], ["O", 0.0831, 0.785, 0.4321], ["Ti", 0.783, 0.5524, 0.759], ["O", 0.4693, 0.5514, 0.4852], ["Ti", 0.4087, 0.2412, 0.3917], ["Ti", 0.0379, 0.0536, 0.7822], ["O", 0.7255, 0.0747, 0.8265], ["O", 0.3133, 0.2763, 0.4486], ["Ti", 0.9623, 0.2278, 0.618], ["Ti", 0.0482, 0.8325, 0.7008], ["O", 0.2961, 0.1991, 0.3381], ["Ti", 0.4644, 0.8024, 0.7147], ["O", 0.9863, 0.1291, 0.3415], ["Ti", 0.4196, 0.0106, 0.8187], ["O", 0.9751, 0.1813, 0.7804], ["O", 0.2914, 0.161, 0.6543], ["O", 0.6305, 0.0526, 0.5709], ["O", 0.695, 0.8132, 0.8524], ["O", 0.7736, 0.5472, 0.8371], ["O", 0.1008, 0.998, 0.3743], ["Ti", 0.7289, 0.9834, 0.6039], ["O", 0.1074, 0.2897, 0.667], ["Ti", 0.3727, 0.9578, 0.3437], ["O", 0.8968, 0.3217, 0.642], ["O", 0.8284, 0.5092, 0.6643], ["Ti", 0.6599, 0.1938, 0.3336], ["O", 0.0645, 0.9751, 0.8425], ["O", 0.702, 0.1245, 0.3939], ["O", 0.0208, 0.3753, 0.5423], ["Ti", 0.8941, 0.4874, 0.3363], ["O", 0.2559, 0.3605, 0.5662], ["Ti", 0.1459, 0.7095, 0.478], ["Ti", 0.469, 0.9367, 0.6004], ["O", 0.4556, 0.3306, 0.7401], ["O", 0.7605, 0.9017, 0.3574], ["O", 0.3048, 0.8035, 0.4364], ["O", 0.0705, 0.6891, 0.5575], ["Ti", 0.7685, 0.3354, 0.6771], ["O", 0.6484, 0.8911, 0.7543], ["Ti", 0.6271, 0.5633, 0.5093], ["O", 0.0456, 0.4771, 0.3313], ["O", 0.1237, 0.7947, 0.7633], ["O", 0.7281, 0.7897, 0.6702], ["O", 0.2002, 0.3455, 0.3652], ["O", 0.942, 0.5665, 0.7714], ["Ti", 0.063, 0.8394, 0.3579], ["O", 0.884, 0.8845, 0.4696], ["O", 0.886, 0.7653, 0.3654], ["O", 0.9684, 0.321, 0.4239], ["Ti", 0.2059, 0.6831, 0.6109], ["O", 0.8758, 0.7471, 0.7482], ["O", 0.4314, 0.8455, 0.3339], ["H", 0.0824, 0.6735, 0.2968], ["H", 0.7999, 0.1521, 0.2577], ["H", 0.9159, 0.8151, 0.2648], ["H", 0.981, 0.9536, 0.2844], ["H", 0.1206, 0.5119, 0.8495], ["H", 0.7789, 0.8647, 0.868], ["H", 0.5331, 0.5555, 0.8388], ["H", 0.4311, 0.8801, 0.9023]]}, "definitions": "The barrier for holes is the channel's valence edge less the insulator's, and that for electrons is the insulator's conduction edge less the channel's. By our own rule, the glass's valence edge passes over one filled level for every 20 anions, which in oxides usually puts it 0.2 to 0.7 eV under the highest, and with nitrogen can put it further. Its conduction edge passes over up to as many empty levels that are spread over fewer than ten atoms.", "run_times": ["r²SCAN and HSE06 on the channel in our DFT code, 2 runs (3 to 12 atoms): 17 to 235 s each on 16 vCPUs (AMD EPYC, Intel Xeon).", "melt, quench and vibrations of the glass with PET-MAD, 6 runs (105 atoms): 1,273 to 3,228 s each on 4 vCPUs (AMD EPYC, Intel Xeon).", "r²SCAN relaxation of the glass in our DFT code, 6 runs (105 atoms): 143 to 1,404 s each on 16 vCPUs (AMD EPYC, Intel Xeon).", "levels of the glass in our DFT code, once with HSE06 and twice with dielectric-dependent PBE0, 6 runs (105 atoms): 282 to 732 s each on 16 vCPUs (AMD EPYC).", "melt and quench of the film with PET-MAD, 16 runs (153 atoms): 1,891 to 3,538 s each on 4 vCPUs (AMD EPYC).", "relaxation of the sheet on the film with PET-MAD and D3, 16 runs (189 atoms): 398 to 730 s each on 4 vCPUs (AMD EPYC, Intel Xeon).", "r²SCAN+rVV10 relaxation of the stack in our DFT code, 16 runs (189 atoms): 118 to 312 s each on 16 vCPUs (AMD EPYC, Intel Xeon)."]}